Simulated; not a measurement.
{"formula": "Zr2Cu4Zn5", "space_group": "Fmmm", "property": "orbital make-up of the electronic states", "method": {"name": "r²SCAN, with Löwdin's projections of the states", "program": "our DFT code", "known_error": "In our tests on 61 crystals, our DFT code and VASP agreed within 0.05 eV on a centre and 1 point on a share nine times in ten, but another choice of orbitals often changes a share by 10 to 60% of itself, and typically moves a centre by 0.1 eV, or by 0.3 for an early metal's d and 0.7 for a metal's p."}, "notes": ["Our DFT code projects the states on free atoms' orbitals, made orthogonal by Löwdin's method, and our own script averages over energy, so counts and shares are approximate.", "A shell's centre is the mean energy of the middle 80% of its filled states, over all its element's atoms, and its marks are the means around their 10% and 90% points. Its count includes its share of the bonds, so a formally empty shell has one too.", "In our tests against measurement (in arXiv:1505.05245 and arXiv:2007.11150), r²SCAN put the d states of Zn and Cd 1.6 to 3.2 eV too high.", "Energies are from the Fermi level, and states are counted down to −12 eV, or −17 for Zr 4d and Zn 3d. A shell may have gaps between its marks, so its centre is a mean and needn't be a level. Weight in a distant band can pull a mark far out, and the centre too.", "Densities of states are of both spins, and are converged to about 5%, except beside narrow peaks and in dips. Those at the Fermi level are averaged over about 0.1 eV, so beside a steep edge they take in its tail."], "caution": "Some of these results are doubtful; see the notes after them.", "values": {"filled_shells": {"Zr 4d": {"electrons_per_atom": 3.5, "centre_eV": -2.06, "lower_mark_eV": -5.7, "upper_mark_eV": -0.4}, "Cu 3d": {"electrons_per_atom": 9.7, "centre_eV": -3.52, "lower_mark_eV": -4.4, "upper_mark_eV": -2.7}, "Zn 3d": {"electrons_per_atom": 10.0, "centre_eV": -7.59, "lower_mark_eV": -8.2, "upper_mark_eV": -7.0}}, "states_at_the_fermi_level_per_eV_per_atom": 0.27, "mean_states_per_eV_per_atom_in_ranges_from_the_fermi_level": {"−1.5 to 0 eV": 0.46, "−0.3 to 0 eV": 0.32, "0 to 0.3 eV": 0.28, "0 to 1.5 eV": 0.49}, "shares_at_the_fermi_level_percent": {"Zr 4d": 49, "Cu 3d": 8, "Zn 3d": 1, "the rest": 42}, "states_at_the_fermi_level_per_eV_per_atom_of_its_element": {"Zr 4d": 0.72, "Cu 3d": 0.062, "Zn 3d": 0.008}}, "structure": {"cell": {"a": 5.002, "b": 8.282, "c": 16.143}, "sites": [["Zr", "8i", 0, 0, 0.3867], ["Cu", "16m", 0, 0.158, 0.1309], ["Zn", "4a", 0, 0, 0], ["Zn", "8e", 0.25, 0.25, 0], ["Zn", "8f", 0.25, 0.25, 0.25]], "relaxed_in": "r²SCAN", "starting_structure": "a calculated one from the Alexandria database"}, "ground_state": {"method": "r²SCAN", "program": "our DFT code", "energy_above_hull_meV_per_atom": 78, "magnetic_order": "none"}, "notes_on_the_results": {"notes": ["Within 1.5 eV of the Fermi level the density of states, per eV and atom and averaged over about 0.1 eV, is highest (0.69) at +1.15 eV. Within 1.5 eV of the Fermi level it is lowest (0.27) at +0.10 eV.", "The rest of the states lies in shells that aren't named, such as most elements' outer s, or in no orbital, as between the atoms. At the Fermi level it is so large that the named shells are a poor description. Most metals' empty p shells aren't projected on, so their neighbours' counts and shares take in part of that weight."]}, "run_times": {"this_property": ["Our DFT code, r²SCAN single point with density of states (11 atoms, 9×9×9 k-mesh, 16×16×16 k-mesh for the density of states): 99 s on 16 vCPUs (Intel Xeon)."]}}